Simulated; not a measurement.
{"formula": "Sr2CdP2", "space_group": "Cmc2_1", "property": "effective masses", "method": {"name": "r²SCAN+rVV10 without spin–orbit coupling or phonons, as the bare bands' conductivity masses, averaged over each edge's carriers at 300 K", "program": "The DFT code and BoltzTraP2 26.3.1", "known_error": "In our tests against HSE06 with spin–orbit coupling, r²SCAN's mean masses were 8% off for the electrons of 12 semiconductors and 13% off for the holes of nine, which were mostly too light."}, "notes": ["A carrier's mass is the harmonic mean over directions.", "The distance to the next band is the least at one k-point, among the states within 0.1 eV of the edge.", "The remaining notes are on the crystal's structure and ground state.", "The gap in r²SCAN+rVV10 is typically 20 to 30% too narrow, by our tests."], "structure": {"cell": {"a": 4.33, "b": 16.498, "c": 7.479}, "sites": [["Sr", "4a", 0, 0.0369, 0], ["Sr", "4a", 0, 0.2033, 0.3415], ["Cd", "4a", 0, 0.4039, 0.1537], ["P", "4a", 0, 0.1747, 0.743], ["P", "4a", 0, 0.4389, 0.7966]], "relaxed_in": "r²SCAN+rVV10", "starting_structure": "a calculated one, made by putting other elements into a structure from the Materials Project or the Crystallography Open Database and relaxing it with the learned potential PET-OMat"}, "values": {"electron_mass_mₑ": 0.22, "electron_masses_by_direction_mₑ": {"along c": 0.19, "along b": 0.21, "along a": 0.26}, "electron_density_of_states_mass_mₑ": 0.2, "effective_density_of_conduction_states_at_300_K_per_cm3": 2.3e+18, "conduction_bottom_at": "Γ", "distance_to_the_next_conduction_band_eV": 0.56, "hole_mass_mₑ": 0.52, "hole_masses_by_direction_mₑ": {"along a": 0.25, "along b": 0.88, "along c": 1.5}, "hole_density_of_states_mass_mₑ": 0.63, "effective_density_of_valence_states_at_300_K_per_cm3": 1.3e+19, "valence_top_at": "Γ", "distance_to_the_next_valence_band_eV": 0.12}, "ground_state": {"method": "r²SCAN+rVV10", "program": "dft", "energy_above_hull_meV_per_atom": 0, "magnetic_order": "none"}, "run_times": {"this_property": ["r²SCAN+rVV10 single point with band energies, 6 runs (10 atoms, 40 k-points): from 11 s (bands at 203 k-points) to 28 s (bands at 320 k-points) on 16 vCPUs, summing to 1.8 min.", "BoltzTraP2, band interpolation and Boltzmann transport (10 atoms, 6 bands, 486 irreducible k-points): 18 s on 4 vCPUs (AMD EPYC).", "Together these used 31 vCPU-minutes."]}}